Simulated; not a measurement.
{"formula": "V2SbO6", "space_group": "P4_2nm", "property": "Mössbauer parameters", "of": {"nucleus": "121Sb"}, "method": {"name": "r²SCAN", "program": "dft", "known_error": "In our tests its isomer shifts missed 16 measured ones by 0.5 mm/s on average, and its quadrupole couplings missed 83 measured ones of various elements, three of them Sb's, by 10% in the median."}, "notes": ["The parameters are for atoms at rest. Velocities are for the γ ray of 37.13 keV. They are calculated without the U, on the structure and in the magnetic order that r²SCAN+U gave. The coupling is eQVzz, for the ground level's tabulated quadrupole moment Q of −543 mb (Stone, IAEA, INDC(NDS)-0833, 2021).", "The hyperfine field rests on the calculated magnetic order, leaves out its orbital and dipolar parts, and isn't given as a value. At Sb in Pd₂MnSb it was 15% too large (Phys. Rev. C 13, OSTI 7362589).", "The isomer shift is against InSb, from the density at the nucleus by a straight line that is fitted to the measured shifts of 16 sites. In our tests that line put InSb itself at +0.47 mm/s, and not at zero. How well it ranks similar crystals hasn't been tested.", "Spin–orbit coupling is left out, which can move the gradients at and beside Sb. In our tests it moved some heavy elements' by next to nothing, and Bi's in Bi₂Se₃ by over half.", "The gradients are those of the magnetic state, whose order, uneven filling of the orbitals or slight distortion can give a site a gradient or an asymmetry that the structure's symmetry forbids.", "The remaining notes are on the crystal's structure and ground state.", "In our tests on oxides, the gap in r²SCAN with a U missed measured ones by 0.5 eV on average, and was about as often too wide as too narrow.", "r²SCAN+U can choose the wrong magnetic order, or give one to a crystal that really has none.", "With a U, an order of the d orbitals can distort a crystal far more than it really does."], "caution": "Some of these results are doubtful; see the notes after them.", "values": {"sites": {"Sb": {"isomer_shift_mm_per_s": 7.38, "quadrupole_coupling_mm_per_s": -2.44, "Vzz_1e21_V_per_m2": 5.57, "asymmetry": 0.47, "Vzz_axis": "at right angles to c", "contact_hyperfine_field_T": null}}}, "structure": {"cell": {"a": 4.559, "c": 9.171}, "sites": [["V", "2a", 0, 0, 0], ["V", "2a", 0, 0, 0.3318], ["Sb", "2a", 0, 0, 0.6657], ["O", "4c", 0.1946, 0.1946, 0.1622], ["O", "4c", 0.1945, 0.1945, 0.8346], ["O", "4c", 0.2034, 0.2034, 0.5006]], "relaxed_in": "r²SCAN+U (U = 1 eV on V)", "starting_structure": "a guess, made by putting other elements into another crystal's structure, and relaxing or resizing it with learned potentials"}, "ground_state": {"method": "r²SCAN+U", "program": "dft", "energy_above_hull_meV_per_atom": 0, "magnetic_order": "antiferromagnetic", "kind_of_order_is_decided_in_this_method": false}, "notes_on_the_results": {"notes": ["At Sb the calculation gives a contact hyperfine field of size 9.2 T.", "By Löwdin's projections, Sb's valence shell holds 1.02 s and 1.74 p electrons, of which the p orbital along the axis of Vzz holds 0.57 electrons, and the two across it 0.59 each on average. These counts move charge from anions to cations, so they compare only between sites with like neighbours, and to about 0.03 electron. In our tests an imbalance of under 0.2 electron followed the gradient poorly. In a few test crystals an s electron was worth about −19 mm/s of shift, and a p electron +1.", "By the DFT code in r²SCAN the crystal is a metal, with moments of up to 1.37 μB, so these values are of another state than the DFT code's in r²SCAN+U.", "The remaining notes are on the crystal's structure and ground state.", "The crystal's structure is within 0.1 Å of space group P4_2/mnm.", "The crystal's relaxation began in space group P4_2/mnm with 18 atoms in the primitive cell, and didn't keep that symmetry.", "The magnetic order is undecided, since the lowest states are too close to rank with confidence.", "The gap depends on the order: in r²SCAN+U and on the same k-points, another state, with a net moment of 3.0 μB per formula unit, has a gap that is 0.10 eV narrower.", "The electrons with a U may settle in several states, and this is the lowest that a search found in this cell."]}, "run_times": {"this_property": ["r²SCAN single point (18 atoms, 75 k-points, spin-polarised): 33 s on 4 vCPUs (AMD EPYC).", "r²SCAN single point, 2 runs (18 atoms, 486 k-points, spin-polarised): 68 to 88 s each on 16 vCPUs (AMD EPYC).", "r²SCAN single point with electric field gradients, 2 runs (18 atoms, spin-polarised): 71 s (486 k-points) and 1.7 min (968 k-points) on 16 vCPUs (AMD EPYC).", "Together these used 90 vCPU-minutes."]}}